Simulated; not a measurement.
{"formula": "LiPdPb", "space_group": "P6_3/mmc", "property": "plasma frequency and Fermi velocity", "method": {"name": "r²SCAN", "program": "The DFT code and BoltzTraP2 26.3.1", "known_error": "In our tests on 28 metals, its plasma frequencies missed the measured ones by 13% in the median and were mostly too high, most of all in the magnets Fe and FeSn, at 1.7 and 2.6 times the measured."}, "notes": ["BoltzTraP2 interpolated the bands from 360 irreducible k-points. The sums over the Fermi surface are at 300 K, without spin–orbit coupling. The plasma frequency is Drude's, unscreened. All electrons are taken to have one mean free path λ, which isn't calculated. Correlations that make electrons heavier are left out."], "values": {"plasma_frequency_eV": 6.46, "rms_fermi_velocity_1e5_m_per_s": 9.47, "resistivity_times_mean_free_path_1e-16_ohm_m2": 11.4, "lowest_plasma_frequency_eV": 6.34, "highest_plasma_frequency_eV": 6.7, "resistivity_times_mean_free_path_along_best_axis_1e-16_ohm_m2": 10.7, "resistivity_times_mean_free_path_along_worst_axis_1e-16_ohm_m2": 11.7}, "structure": {"cell": {"a": 4.738, "c": 5.793}, "sites": [["Li", "2a", 0, 0, 0], ["Pd", "2c", "1/3", "2/3", 0.25], ["Pb", "2d", "1/3", "2/3", 0.75]], "relaxed_in": "r²SCAN", "starting_structure": "a calculated one from the Alexandria database"}, "ground_state": {"method": "r²SCAN", "program": "dft", "energy_above_hull_meV_per_atom": 20, "magnetic_order": "none"}, "notes_on_the_results": {"notes": ["The plasma frequency is 6.34 eV in the ab plane and 6.70 along c, with a root mean square of 6.46. On their own k-mesh, these sums have 0.33 states per eV and atom at the Fermi level.", "The resistivity times λ is 11.7 × 10⁻¹⁶ Ω m² in the ab plane and 10.7 along c, with a harmonic mean of 11.4.", "The remaining notes are on the crystal's structure and ground state.", "The crystal lies 20 meV per atom above another structure of this formula, one from our own calculations in space group Cmcm."]}, "run_times": {"this_property": ["r²SCAN single point with band energies, 2 runs (6 atoms, 567 k-points): 12 s (bands at 70 k-points) and 15 s (bands at 168 k-points) on 4 vCPUs (Intel Xeon).", "r²SCAN single point with band energies, 3 runs (6 atoms, 567 k-points): from 5 s to 10 s (both of those: bands at 320 k-points) on 16 vCPUs (Intel Xeon), summing to 20 s.", "BoltzTraP2, band interpolation and Boltzmann transport, 3 runs (6 atoms, 6 bands): from 10 s (70 irreducible k-points) to 10 s (360 irreducible k-points) on 4 vCPUs (AMD EPYC), summing to 30 s.", "Together these used 9.1 vCPU-minutes."]}}